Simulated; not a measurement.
{"formula": "BaSi2O5", "space_group": "Pnma", "property": "point defect", "of": {"defect": "F on O's site", "site": ["O", "8d", 0.0865, 0.0374, 0.7618]}, "method": {"name": "HSE06 supercell at one k-point, with the atoms held where r²SCAN left them after a search in PBEsol, and corrected for its size", "program": "VASP 6.6.1, with our DFT code for the band gap and the permittivities, and pydefect 0.10.1 for the correction", "known_error": "Twenty donors' levels were 0.13 eV from measured ones on average, but the eight deeper than 0.1 eV were 0.3 off and the worst 1.2."}, "notes": ["Only the nearest neighbours are listed, so longer bonds may be left out.", "The remaining notes are on the crystal's structure and ground state.", "The gap in r²SCAN is typically 20 to 30% too narrow, by our tests."], "caution": "Some of these results are doubtful; see the notes after them.", "structure": {"cell": {"a": 13.56, "b": 7.699, "c": 4.632}, "sites": [["Ba", "4c", 0.0437, 0.25, 0.2155], ["Si", "8d", 0.1834, 0.5481, 0.6378], ["O", "4c", 0.3383, 0.25, 0.0446], ["O", "8d", 0.0865, 0.0374, 0.7618], ["O", "8d", 0.219, 0.0541, 0.3458]], "relaxed_in": "r²SCAN", "starting_structure": "a measured one from the Crystallography Open Database"}, "values": {"host_band_gap_eV": 6.6, "stable_charges": [1, -1], "transition_levels": [{"charges": "+1/-1", "above_valence_band_eV": 5.08, "below_conduction_band_eV": 1.52}]}, "ground_state": {"method": "r²SCAN", "program": "our DFT code", "energy_above_hull_meV_per_atom": 0, "magnetic_order": "none"}, "notes_on_the_results": {"notes": ["Charges from +1 to −1 were calculated, in a supercell of 128 atoms whose images lie 12.0 Å apart. There, at one mean-value k-point, away from Γ, VASP relaxed eleven defect structures with PBEsol, and then, with r²SCAN, the best at each charge that the defect held. A relaxation stops, often at its first step in the second functional, once it is predicted to gain under 4 meV more in the first or 8 meV in the second, and that gain is counted. One that runs out of steps may have up to 50 meV left. The size correction (after Kumagai and Oba) uses a static permittivity of 6.4 to 8.4 by axis. Of three sites it is on the one that is lowest at a charge of +1, by 1.63 and 1.68 eV in PBEsol. Its other charges were started only there, and on another site its levels may differ.", "VASP then ran HSE06 on three of the defect's structures and on the perfect cell, with the atoms held. Those are the states that were stable in r²SCAN or might become so, and the hybrid hasn't tested any other charge. The valence-band top is the perfect cell's highest level, moved by r²SCAN's step from its k-point to the true top, and the gap of 6.6 eV is HSE06's by our DFT code.", "As the Fermi level rises through the gap, the defect's charge goes from +1 to −1. (+1/−1) lies 5.08 eV above the valence-band top and 1.52 eV below the conduction-band bottom. It takes more than one electron at once (negative U), and there the charge 0 lies 0.65 eV higher.", "Counting from the valence-band top, the study from r²SCAN's energies, in the same gap, has (+1/−1) at 5.04 eV.", "At a charge of +1, it has 1 Si at 1.62 Å, where O had 1 Si at 1.58 Å. At a charge of −1, it has 3 Ba at 2.55 to 2.72 Å, 4 O at 2.59 to 2.90 Å and 1 Si at 2.77 Å, where O had 1 Si at 1.58 Å and 2 Ba at 2.73 to 2.83 Å (of which 1 Si is now 3.20 Å away), and lies 1.7 Å off the site.", "HSE06 often makes so wide a gap too narrow, by a few tenths of an eV or, in the widest, by over 2 eV, so levels may lie further from one edge or both than is given, and one just inside the true gap may be missed."]}, "run_times": {"this_property": ["Our DFT code, r²SCAN single point (32 atoms, 24 k-points): 16 s on 4 vCPUs (AMD EPYC).", "Our DFT code, HSE06 single point with band energies (32 atoms, 18 k-points, bands at 1 k-point): 2.4 min on 16 vCPUs (AMD EPYC).", "Our DFT code, r²SCAN single point with band energies (32 atoms, 48 k-points, bands at 4 k-points): 11 s on 16 vCPUs (AMD EPYC).", "Our DFT code, r²SCAN DFPT Γ-point phonons, permittivity and Born charges with their ground state (32 atoms, 24 k-points, further k-points of its own for the field's response): 73 s on 16 vCPUs (AMD EPYC).", "pydefect, finite-size charge corrections, 12 runs: 2 to 5 s each on 4 vCPUs, summing to 38 s.", "Its runs, timed or not, include those on the perfect crystal, and the semilocal search for the defect's structures."]}}